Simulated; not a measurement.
{"formula": "HfPd2Al5", "space_group": "I4/mmm", "property": "relaxed structure and formation energy", "method": {"name": "r²SCAN", "program": "dft", "known_error": "On alloys and other crystals with few anions or none in our tests, it missed measured formation enthalpies by 0.05 eV per atom and volumes by 1.5% on average. Its competing phases and elements may have used any of our builds. Put on one zero, their energies agreed within 0.13 meV per atom in nine of ten, but about one magnetic run in fifty ended in another state."}, "notes": ["A learned potential took the relaxation's first steps, and DFT finished it. No distortion of lower symmetry was looked for, except any that an order of spins or orbitals brings, so the crystal may be unstable against one.", "The values with spin–orbit coupling rest on a further run, with no atom moved. All the others leave it out.", "The hull is built from a list of measured and predicted phases of these elements, in the same method. Most of those were relaxed by a learned potential and then loosely by DFT, which in a few left the potential's cell as it was.", "In our tests the cohesive energies of 22 transition metals missed by 0.4 eV per atom on average, and a compound carries its elements' errors in proportion.", "The states at the Fermi level are averaged over about 0.1 eV.", "A label such as Al1 counts that element's sites, in the structure's order.", "The formation energy is relative to hcp Hf, fcc Pd (ferromagnetic in r²SCAN, unlike the real metal; the moments lower that metal by about 10 meV per Pd atom) and fcc Al.", "Our list of phases has no other structure of this formula, so none was compared."], "structure": {"cell": {"a": 4.075, "c": 15.003}, "sites": [["Hf", "2a", 0, 0, 0], ["Pd", "4e", 0, 0, 0.2387], ["Al", "2b", 0, 0, 0.5], ["Al", "8g", 0, 0.5, 0.1378]], "relaxed_in": "r²SCAN", "before_relaxation": {"source": "a calculated one, made by putting other elements into a structure from the Materials Project or the Crystallography Open Database and relaxing it with the learned potential PET-OMat", "space_group": "I4/mmm", "cell": {"a": 4.126, "c": 14.959}, "sites": [["Hf", "2a", 0, 0, 0], ["Pd", "4e", 0, 0, 0.2387], ["Al", "2b", 0, 0, 0.5], ["Al", "8g", 0, 0.5, 0.1383]]}}, "values": {"formation_energy_eV_per_atom": -0.686, "energy_above_hull_meV_per_atom": 8, "cohesive_energy_eV_per_atom": 4.75, "band_gap_eV": 0.0, "states_at_fermi_level_per_eV_per_atom": 0.19, "unenhanced_sommerfeld_coefficient_mJ_per_K2_per_mol_of_atoms": 0.44, "density_g_per_cm3": 7.01, "volume_Å3_per_atom": 15.57, "magnetic_order": "none", "formation_energy_with_spin_orbit_eV_per_atom": -0.684, "band_gap_with_spin_orbit_eV": 0.0, "states_at_fermi_level_with_spin_orbit_per_eV_per_atom": 0.19, "dimensions_of_bonding": 3, "is_polar": false, "nearest_neighbours_Å": {"Pd–Al": 2.54, "Hf–Al": 2.88}, "neighbours": {"Hf": "12 Al (4 at 2.88 and 8 at 2.90 Å) [cuboctahedron]", "Pd": "8 Al (4 at 2.54 and 4 at 2.75 Å) and 4 Pd at 2.90 Å [cuboctahedron]", "Al1": "4 Hf at 2.88 Å and 8 Al at 2.90 Å [cuboctahedron]", "Al2": "4 Pd (2 at 2.54 and 2 at 2.75 Å), 6 Al (4 at 2.88 and 2 at 2.90 Å) and 2 Hf at 2.90 Å [cuboctahedron]"}, "shortest_distances_of_other_pairs_Å": {"Hf–Pd": 3.58}, "lowest_mixture_of_other_formulas": [{"formula": "Pd2Al3", "space_group": "P-3m1", "share_of_atoms": 0.625, "formation_energy_eV_per_atom": -0.804, "structure_is_from": "the Materials Project"}, {"formula": "HfAl2", "space_group": "P6_3/mmc", "share_of_atoms": 0.375, "formation_energy_eV_per_atom": -0.512, "structure_is_from": "the Materials Project"}], "energy_above_that_mixture_meV_per_atom": 8}, "notes_on_the_results": {"notes": ["The relaxed crystal is itself among the listed phases, one built by analogy.", "No lower state came from starting with parallel or opposed spins."]}, "run_times": {"relaxation_and_ground_state": ["The learned potential PET-MAD, first guess at the structure, which DFT may not use (8 atoms): 11 s on 4 vCPUs (AMD EPYC).", "r²SCAN single point, 8 runs: from 6 s (8 atoms, 243 k-points, light settings) to 20 s (16 atoms, 144 k-points, spin-polarised, light settings) on 4 vCPUs (AMD EPYC), summing to 78 s.", "r²SCAN single point, 2 runs (16 atoms, 144 k-points, spin-polarised, light settings): 10 s each on 16 vCPUs (AMD EPYC).", "r²SCAN relaxation (8 atoms, 400 k-points, 6 steps): 16 s on 4 vCPUs (AMD EPYC).", "r²SCAN single point with band energies (8 atoms, 400 k-points, bands at 172 k-points): 21 s on 4 vCPUs (AMD EPYC).", "r²SCAN single point with density of states (8 atoms, 147 k-points, 1,176-point k-mesh for the density of states): 13 s on 4 vCPUs (AMD EPYC).", "r²SCAN+SOC single point with density of states (8 atoms, 147 k-points, 1,176-point k-mesh for the density of states): 13 s on 16 vCPUs (AMD EPYC).", "Together these used 18 vCPU-minutes."]}}